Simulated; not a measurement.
{"formula": "Mg2SiO4", "space_group": "Fd-3m", "property": "point defect", "of": {"defect": "N on O's site"}, "method": {"name": "HSE06 supercell at one k-point, with the atoms held where r²SCAN left them after a search in PBEsol, and corrected for its size", "program": "VASP 6.6.1, with our DFT code for the band gap and the permittivities, and pydefect 0.10.1 for the correction", "known_error": "Only two deep acceptors' levels were checked, which were 0.06 and 0.13 eV deeper than measured."}, "notes": ["Charges from +1 to −1 were calculated, in a supercell of 84 atoms whose images lie 9.9 Å apart. There, at one mean-value k-point, away from Γ, VASP relaxed ten defect structures with PBEsol, and then, with r²SCAN, the best at each charge that the defect held. A relaxation stops, often at its first step in the second functional, once it is predicted to gain under 4 meV more in the first or 8 meV in the second, and that gain is counted. One that runs out of steps may have up to 50 meV left. The size correction (after Kumagai and Oba) uses a static permittivity of 7.5.", "Each charge's spin was chosen at a k-point that splits degenerate levels, and in PBEsol unless another came close there, so a higher one may be the true one. Only the nearest neighbours are listed, so longer bonds may be left out.", "The remaining notes are on the crystal's structure and ground state.", "A real form can lie above another if it is made at high pressure or temperature. DFT can also misrank two forms, as r²SCAN puts rutile above anatase, and hcp Co above bcc.", "The gap in r²SCAN is typically 20 to 30% too narrow, by our tests."], "caution": "Some of these results are doubtful; see the notes after them.", "structure": {"origin_choice": 2, "cell": {"a": 8.061}, "sites": [["Mg", "16c", 0, 0, 0], ["Si", "8b", 0.375, 0.375, 0.375], ["O", "32e", 0.2558, 0.2558, 0.2558]], "relaxed_in": "r²SCAN", "starting_structure": "a calculated one from the Materials Project"}, "values": {"host_band_gap_eV": 6.98, "stable_charges": [1, 0, -1], "transition_levels": [{"charges": "+1/0", "above_valence_band_eV": 1.88, "below_conduction_band_eV": 5.1}, {"charges": "0/-1", "above_valence_band_eV": 3.36, "below_conduction_band_eV": 3.62}]}, "ground_state": {"method": "r²SCAN", "program": "our DFT code", "energy_above_hull_meV_per_atom": 55, "magnetic_order": "none"}, "notes_on_the_results": {"notes": ["VASP then ran HSE06 on three of the defect's structures and on the perfect cell, with the atoms held. Those are the states that were stable in r²SCAN or might become so, and the hybrid hasn't tested any other charge. The valence-band top is the perfect cell's highest level, moved by r²SCAN's step from its k-point to the true top, and the gap of 7.0 eV is HSE06's by our DFT code.", "As the Fermi level rises through the gap, the defect's charge goes from +1 to 0, then −1. (+1/0) lies 1.88 eV above the valence-band top and 5.10 eV below the conduction-band bottom. (0/−1) lies 3.36 eV above the valence-band top and 3.62 eV below the conduction-band bottom.", "Counting from the valence-band top, the study from r²SCAN's energies, in the same gap, has (+1/0) at 1.98 eV; (0/−1) at 3.50 eV.", "At a charge of −1, it has 1 Si at 1.65 Å and 3 Mg at 2.00 Å, where O had 1 Si at 1.66 Å and 3 Mg at 2.06 Å. At a charge of 0, with one unpaired electron and 79% of the atoms' spin on one N, it has 1 Si at 1.72 Å and 3 Mg at 2.09 to 2.13 Å, where O had 1 Si at 1.66 Å and 3 Mg at 2.06 Å. At a charge of +1, with two unpaired electrons and 78% of the atoms' spin on one N, it has 1 Si at 1.80 Å and 3 Mg at 2.26 Å, where O had 1 Si at 1.66 Å and 3 Mg at 2.06 Å.", "HSE06 often makes so wide a gap too narrow, by a few tenths of an eV or, in the widest, by over 2 eV, so levels may lie further from one edge or both than is given, and one just inside the true gap may be missed.", "The remaining notes are on the crystal's structure and ground state.", "The crystal lies 55 meV per atom above another structure of this formula, a measured one (COD 9014297) in space group Pnma."]}, "run_times": {"this_property": ["Our DFT code, r²SCAN single point (14 atoms, 4×4×4 k-mesh): 2 s on 4 vCPUs (AMD EPYC 9R45).", "Our DFT code, HSE06 single point with band energies (14 atoms, 4×4×4 k-mesh, bands at 1 k-point): 18 s on 16 vCPUs (AMD EPYC).", "Our DFT code, r²SCAN single point with band energies (14 atoms, 5×5×5 k-mesh, bands at 4 k-points): 6 s on 4 vCPUs (AMD EPYC).", "Our DFT code, r²SCAN DFPT Γ-point phonons, permittivity and Born charges with their ground state (14 atoms, 4×4×4 k-mesh, further k-points of its own for the field's response): 22 s on 4 vCPUs (AMD EPYC 9R45).", "pydefect, finite-size charge corrections, 11 runs: 2 to 3 s each on 4 vCPUs (AMD EPYC), summing to 28 s.", "Its runs, timed or not, include those on the perfect crystal, and the semilocal search for the defect's structures."]}}